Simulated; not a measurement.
{"subject": "A step of wet etching: the Si–H bond of SiH₂(SiH₃)–H, attacked in water by NH₂O⁻, with 3 further water molecules", "context": "The cluster is a free molecule that stands for one site of silicon, with no lattice to hold it. The etchant is met in alkalis with hydroxylamine. Clusters and etchants are crossed systematically, so this needn't be a workable etch, and one step's rate isn't a film's etch rate.", "cluster_smiles": "[SiH3][SiH2:1][H:2]", "etchant_smiles": "[O-:3]N", "numbered_atoms": "1 is the centre, 2 leaves it, and 3 or an atom like it attacks. Protons on N, O, S and halogens are free to move, so the names are of the starting forms.", "total_charge": -1, "method": {"search": "A learned potential (OrbMol-v2), with a correction for the solvent that we fitted to DFT, searched at random for the complexes, intermediates and saddles, with protons passing directly or by way of the other molecules. It kept only paths on which the named etchant breaks the named bond, though a water may bind the centre too, and which leave the cluster's other bonds whole. So an attack by another of the molecules, on another bond or on a capping group may be faster. Most of that search ran on a quicker network that we taught to copy the potential, which then refined the lowest. All structures are closed shells, so no path by way of radicals, or of the solid's own electrons and holes, was searched.", "structures_and_vibrations": "B3LYP-D4 in PySCF, in a C-PCM continuum of water with SMD's radii (but at least 2 Å for metals), then converged the lowest candidates, followed each saddle downhill to both its ends by relaxations in short steps, and gave the vibrations, by differences of its forces. Its basis is def2-SVP on H to F, and def2-TZVP on heavier atoms without the main groups' f functions, with diffuse functions on N, chalcogens and halogens. Every structure, vibration and energy here is from DFT or beyond. ", "energies": "Final energies are single points by PySCF, in the def2-TZVPD basis with density fitting, in SMD's continuum of water at 25 °C, with SMD18's radii for Br and I and at least 2 Å for each metal. Elements past Kr have def2's scalar-relativistic core potentials, and there is no other relativity, no spin–orbit coupling and no counterpoise correction. The second continuum is C-PCM, with 1.2 times the van der Waals radii (1.32 Å for H, and at least 2.4 Å for metals) and no surface tensions. The values in a vacuum are on the same structures. There most ions with two or more negative charges don't bind their last electrons, which only the basis holds in. CCSD(T) is a composite estimate of its basis limit in a vacuum, with ωB97M-V's solvation energy added: Hartree–Fock in quadruple zeta, MP2's correlation extrapolated from triple and quadruple zeta (both by PySCF), and Psi4's DLPNO-CCSD(T) less its local MP2 in triple zeta, with its normal cut-offs, but for a tight one on pairs and looser ones on triples. The bases are jun-cc-pV(n+d)Z for H, B to F and Al to Cl, cc-pwCVnZ for the d block, and aug-cc-pwCVnZ less its highest diffuse shell for the heavier p block, with core potentials from Cu on. The d block's outer cores and the heavier p block's d shells are correlated, and other cores are frozen. On 14 small reactions of ours, the local approximation was 0.014 eV (0.6% of their mean size) from canonical CCSD(T) on average, and at most 0.04 eV (3%), and bound every complex a little too weakly.", "charges_and_bond_orders": "Charges, Wiberg's bond orders (both in intrinsic atomic orbitals) and frontier levels are ωB97M-V's in SMD. Atoms are numbered by their lines in that point's own structure, and angles are in degrees.", "free_energies": "A free energy adds to each method's energy the zero-point and thermal terms of a rigid rotor and harmonic oscillator, with Grimme's free-rotor entropy for soft modes, at 1 mol/L. Each state is the lowest arrangement that was found for it, with no symmetry number or entropy of conformers, so values are for one bond. Changes of conformer and of hydrogen bonds, the moves of protons away from an intermediate's centre or within the reactants' and products' complexes, and a metal's uptake of water are all taken to be fast.", "barriers_and_rates": "The barrier is the largest rise in free energy along the path, from the separate reactants, their complex, or any intermediate that is reached before that rise's top. B3LYP-D4, with estimated thermal terms, judges which minima off the path are so reached. But where such a minimum seemed deep enough to raise the barrier, and its way in lay within about 30 kJ/mol of that top, ωB97M-V at 25 °C settles it for all methods. Every method's barrier is along the path that is lowest by ωB97M-V, which needn't be its own lowest. Rates are Eyring's, with no tunnelling or recrossing. The continuum is that of pure water at 25 °C at every temperature, which is a rough stand-in for a hot or concentrated bath, and its own entropy is counted in the energy. Bringing molecules together costs a gas's entropy here, so a barrier from the separate reactants probably grows too fast with temperature, by roughly 15 kJ/mol in 100 K, and these rates give no reliable activation energy."}, "known_errors": "These calculations missed their check against measurements, in every method. On 31 measured rates of molecules in water, ωB97M-V's barriers are 13 kJ/mol (17%) off on average, which is over a hundredfold in rate. It orders 49 of 53 clearly different pairs of molecules' rates rightly, but its differences are about as far off as the measured ones are large. Against 19 etch rates of Si, Ge and their compounds, each taken as one site's barrier, it's 27 kJ/mol (30%) off, and orders only 16 of 21 clear pairs rightly, so it doesn't predict selectivities. Its 22 activation energies are 30 kJ/mol (51%) too low on average. No molecule tested an oxidation, fluoride's attack on Si, or any bond of Si or Ge but Si–O, and nothing tested HfO₂, ZrO₂, a low-k film or any III–V compound but AlN. For Si–Si and Si–H bonds, ωB97M-V's barriers are 4 kJ/mol (5%) off on average against five etch rates of silicon, in baths with no oxidant. In our own tests, three new searches in place of the one, with an earlier and less thorough way of following them up, moved 102 barriers by 4 kJ/mol (6%) on average, 13 of them by over 10, and by at most 26. Converging and vibrating the structures again in a triple-zeta basis on every atom moved 21 smaller cases' barriers by 1.2 kJ/mol (1.4%) on average, and by at most 4. The forces leave out the grid's response. Adding it, on a finer grid, moved 34 structures' free energies by 0.3 kJ/mol on average (0.4% of a typical barrier), and by at most 3.", "separate_reactants": {"about": "The zero of every level is the cluster alone at 1 mol/L, and the etchant together with its waters at 1 mol/L, each in the continuum. The etchant's waters are arranged as in a further search, for forms with fewer hydrogen bonds, whose softer vibrations lower the free energy. ", "cluster": {"centre": "Si2", "centre's_charge": 0.39, "centre's_neighbours": [{"atoms": "Si2–H6", "group": "H, which leaves", "length_ang": 1.487, "bond_order": 0.96, "charge": -0.13}, {"atoms": "Si2–Si1", "group": "SiH₃", "length_ang": 2.348, "bond_order": 1.01, "charge": 0.39, "angle_from_the_leaving_atom": 110}, {"atoms": "Si2–H7", "group": "H", "length_ang": 1.487, "bond_order": 0.96, "charge": -0.13, "angle_from_the_leaving_atom": 109}, {"atoms": "Si2–H8", "group": "H", "length_ang": 1.487, "bond_order": 0.96, "charge": -0.13, "angle_from_the_leaving_atom": 109}], "highest_filled_eV": -10.248, "lowest_empty_eV": 1.155}, "etchant_with_its_waters": {"molecules": "H₂NO⁻ + 3 H₂O", "highest_filled_eV": -8.154, "imaginary_modes_counted_as_real_per_cm": ["20i"]}}, "mechanism": "associative: the centre takes a new group, and the bond breaks afterwards", "lowest_path_found": [{"point": "the reactants' complex", "molecules": "Si₂H₆ + H₂NO⁻ + 3 H₂O", "free_energy_at_25_C_kJ_per_mol": {"ωB97M-V": 27.9, "PBE0-D3(BJ)": 30.1, "r²SCAN-D4": 26.7, "LC-ωPBE-D3(BJ)": 32.9, "CCSD(T)": 33.7, "ωB97M-V in C-PCM": 31.4}, "energy_without_thermal_terms_by_ωB97M-V_kJ_per_mol": -35.8, "centre": "Si2", "centre's_charge": 0.4, "centre's_neighbours": [{"atoms": "Si2–H3", "group": "H, which leaves", "length_ang": 1.487, "bond_order": 0.95, "charge": -0.15}, {"atoms": "Si2–Si1", "group": "SiH₃", "length_ang": 2.327, "bond_order": 1.01, "charge": 0.41, "angle_from_the_leaving_atom": 113}, {"atoms": "Si2–H12", "group": "H", "length_ang": 1.486, "bond_order": 0.96, "charge": -0.14, "angle_from_the_leaving_atom": 111}, {"atoms": "Si2–H13", "group": "H", "length_ang": 1.503, "bond_order": 0.91, "charge": -0.18, "angle_from_the_leaving_atom": 104}], "imaginary_modes_counted_as_real_per_cm": ["24i"]}, {"point": "saddle 1", "what": "Between the two ends of its descents, Si2–O4 forms.", "unstable_mode_per_cm": "51i", "that_mode_mostly_changes": ["Si2–O4"], "free_energy_at_25_C_kJ_per_mol": {"ωB97M-V": 40.4, "PBE0-D3(BJ)": 38.7, "r²SCAN-D4": 38.2, "LC-ωPBE-D3(BJ)": 41.5, "CCSD(T)": 42.6, "ωB97M-V in C-PCM": 48.7}, "energy_without_thermal_terms_by_ωB97M-V_kJ_per_mol": -15.6, "centre": "Si2", "centre's_charge": 0.39, "centre's_neighbours": [{"atoms": "Si2–H3", "group": "H, which leaves", "length_ang": 1.485, "bond_order": 0.96, "charge": -0.13}, {"atoms": "Si2–Si1", "group": "SiH₃", "length_ang": 2.353, "bond_order": 1.01, "charge": 0.39, "angle_from_the_leaving_atom": 111}, {"atoms": "Si2–O4", "group": "O(N)", "length_ang": 3.557, "bond_order": 0, "charge": -0.71, "hydrogen_bonds_accepted": 2, "angle_from_the_leaving_atom": 62}, {"atoms": "Si2–H12", "group": "H", "length_ang": 1.489, "bond_order": 0.95, "charge": -0.14, "angle_from_the_leaving_atom": 108}, {"atoms": "Si2–H13", "group": "H", "length_ang": 1.486, "bond_order": 0.97, "charge": -0.13, "angle_from_the_leaving_atom": 109}]}, {"point": "intermediate 1", "what": "an adduct", "molecules": "Si₂H₈NO⁻ + 3 H₂O", "free_energy_at_25_C_kJ_per_mol": {"ωB97M-V": 14.7, "PBE0-D3(BJ)": 16.7, "r²SCAN-D4": 15.3, "LC-ωPBE-D3(BJ)": 20.9, "CCSD(T)": 19.2, "ωB97M-V in C-PCM": 14.1}, "energy_without_thermal_terms_by_ωB97M-V_kJ_per_mol": -50.5, "centre": "Si2", "centre's_charge": 0.51, "centre's_neighbours": [{"atoms": "Si2–H3", "group": "H, which leaves", "length_ang": 1.564, "bond_order": 0.78, "charge": -0.28}, {"atoms": "Si2–Si1", "group": "SiH₃", "length_ang": 2.355, "bond_order": 0.97, "charge": 0.31, "angle_from_the_leaving_atom": 90}, {"atoms": "Si2–O4", "group": "O(N)", "length_ang": 1.948, "bond_order": 0.33, "charge": -0.61, "hydrogen_bonds_accepted": 2, "angle_from_the_leaving_atom": 176}, {"atoms": "Si2–H12", "group": "H", "length_ang": 1.502, "bond_order": 0.9, "charge": -0.19, "angle_from_the_leaving_atom": 94}, {"atoms": "Si2–H13", "group": "H", "length_ang": 1.499, "bond_order": 0.89, "charge": -0.19, "angle_from_the_leaving_atom": 94}]}, {"point": "saddle 2", "what": "Between the two ends of its descents, Si2–H3 breaks and H21 moves from O8 to H3.", "unstable_mode_per_cm": "692i", "that_mode_mostly_changes": ["O8–H21", "H3–H21"], "free_energy_at_25_C_kJ_per_mol": {"ωB97M-V": 75.3, "PBE0-D3(BJ)": 71.6, "r²SCAN-D4": 63.8, "LC-ωPBE-D3(BJ)": 79.2, "CCSD(T)": 87.1, "ωB97M-V in C-PCM": 73.3}, "energy_without_thermal_terms_by_ωB97M-V_kJ_per_mol": 16.2, "centre": "Si2", "centre's_charge": 0.76, "centre's_neighbours": [{"atoms": "Si2–H3", "group": "H₂, which leaves", "length_ang": 2.115, "bond_order": 0.18, "charge": -0.27}, {"atoms": "Si2–Si1", "group": "SiH₃", "length_ang": 2.34, "bond_order": 0.97, "charge": 0.34, "angle_from_the_leaving_atom": 74}, {"atoms": "Si2–O4", "group": "O(N)", "length_ang": 1.727, "bond_order": 0.59, "charge": -0.67, "hydrogen_bonds_accepted": 0, "angle_from_the_leaving_atom": 175}, {"atoms": "Si2–H12", "group": "H", "length_ang": 1.482, "bond_order": 0.92, "charge": -0.15, "angle_from_the_leaving_atom": 78}, {"atoms": "Si2–H13", "group": "H", "length_ang": 1.481, "bond_order": 0.91, "charge": -0.17, "angle_from_the_leaving_atom": 80}], "other_changing_bonds": [{"atoms": "H3–H21", "length_ang": 0.935, "bond_order": 0.57}, {"atoms": "O8–H21", "length_ang": 1.359, "bond_order": 0.32}]}, {"point": "the products' complex", "molecules": "Si₂H₈NO₂⁻ + H₂ + 2 H₂O", "free_energy_at_25_C_kJ_per_mol": {"ωB97M-V": -48.9, "PBE0-D3(BJ)": -36.7, "r²SCAN-D4": -45.3, "LC-ωPBE-D3(BJ)": -39.8, "CCSD(T)": -44.3, "ωB97M-V in C-PCM": -51.4}, "energy_without_thermal_terms_by_ωB97M-V_kJ_per_mol": -96.0, "centre": "Si2", "centre's_charge": 0.91, "centre's_neighbours": [{"atoms": "Si2–H3", "group": "H₂, which leaves", "length_ang": 3.831, "bond_order": 0, "charge": -0.01}, {"atoms": "Si2–Si1", "group": "SiH₃", "length_ang": 2.369, "bond_order": 0.92, "charge": 0.26}, {"atoms": "Si2–O4", "group": "O(N)", "length_ang": 1.88, "bond_order": 0.45, "charge": -0.63, "hydrogen_bonds_accepted": 1}, {"atoms": "Si2–O8", "group": "OH", "length_ang": 1.793, "bond_order": 0.53, "charge": -0.98, "hydrogen_bonds_accepted": 0}, {"atoms": "Si2–H12", "group": "H", "length_ang": 1.506, "bond_order": 0.86, "charge": -0.23}, {"atoms": "Si2–H13", "group": "H", "length_ang": 1.494, "bond_order": 0.87, "charge": -0.21}]}], "barrier": {"at_25_C_kJ_per_mol": {"ωB97M-V": 75.3, "PBE0-D3(BJ)": 71.6, "r²SCAN-D4": 63.8, "LC-ωPBE-D3(BJ)": 79.2, "CCSD(T)": 87.1, "ωB97M-V in C-PCM": 73.3}, "range_over_the_methods_kJ_per_mol": 23.3, "that_range_as_percent_of_ωB97M-V's_barrier": 31, "by_ωB97M-V_it_runs": "from the separate reactants to saddle 2", "its_parts_by_ωB97M-V_kJ_per_mol": {"energy_in_a_vacuum": -13.4, "the_continuum": 29.6, "zero_point_energy": 4.1, "thermal_enthalpy": -4.1, "minus_T_times_entropy": 59.2}, "the_same_rise_by_the_structures'_B3LYP-D4_kJ_per_mol": 83.4}, "rates": [{"celsius": 25, "barrier_by_ωB97M-V_kJ_per_mol": 75.3, "log10_of_the_rate_per_second_with_1_mol_per_L_of_etchant": {"ωB97M-V": -0.4, "PBE0-D3(BJ)": 0.3, "r²SCAN-D4": 1.6, "LC-ωPBE-D3(BJ)": -1.1, "CCSD(T)": -2.5, "ωB97M-V in C-PCM": -0.1}, "log10_of_the_dilute_rate_constant_from_the_separate_reactants_by_ωB97M-V_L_per_mol_s": -0.4}, {"celsius": 80, "barrier_by_ωB97M-V_kJ_per_mol": 85.8, "log10_of_the_rate_per_second_with_1_mol_per_L_of_etchant": {"ωB97M-V": 0.2, "PBE0-D3(BJ)": 0.7, "r²SCAN-D4": 1.9, "LC-ωPBE-D3(BJ)": -0.4, "CCSD(T)": -1.6, "ωB97M-V in C-PCM": 0.5}}], "net_reaction": {"about": "That bond's reaction with the neutral reagent, between separate molecules in the continuum with no explicit water, each at 1 mol/L but for water, which is pure. Against eight measured equilibria, ωB97M-V's net reactions are 28 kJ/mol (109%) too favourable for the four in which HF replaces a borate's OH, and 6 (47%) off on average for the rest.", "smiles": "NO + [SiH3][SiH3] >> NO[SiH2][SiH3] + [H][H]", "free_energy_at_25_C_kJ_per_mol": {"ωB97M-V": -39.8, "PBE0-D3(BJ)": -31.2, "r²SCAN-D4": -43.8, "LC-ωPBE-D3(BJ)": -34.0, "CCSD(T)": -40.4, "ωB97M-V in C-PCM": -44.3}, "energy_without_thermal_terms_by_ωB97M-V_kJ_per_mol": -39.0}, "other_saddles_or_held_points": {"about": "These are the structures' own B3LYP-D4 energies, with no thermal terms, above the reactants' complex. None is on the paths above.", "list": [{"between": ["intermediate 1", "a side reaction's product"], "is_a_saddle": true, "energy_kJ_per_mol": -0.4, "changing_bonds_ang": ["Si–O 2.65", "Si–O 2.66"]}, {"between": ["the reactants' complex", "an adduct"], "is_a_saddle": true, "energy_kJ_per_mol": 13.0, "changing_bonds_ang": ["Si–N 2.46"]}, {"between": ["the reactants' complex", "an adduct"], "is_a_saddle": true, "energy_kJ_per_mol": 13.3, "changing_bonds_ang": ["Si–O 2.33"]}, {"between": ["an adduct", "an adduct"], "is_a_saddle": true, "energy_kJ_per_mol": 58.2, "changing_bonds_ang": ["Si–O 2.40"]}, {"between": ["intermediate 1", "an adduct"], "is_a_saddle": true, "energy_kJ_per_mol": 76.8, "changing_bonds_ang": ["Si–O 1.98", "Si–O 2.09", "N–H 1.27", "O–H 1.22"]}, {"between": ["the products' complex", "an adduct"], "is_a_saddle": true, "energy_kJ_per_mol": 97.5, "changing_bonds_ang": ["Si–H 2.03", "H–H 0.98", "O–H 1.28"]}]}, "starts_in_the_search": 9619, "series": ["Si–H, with H or SiH₃ on the centre, in which what changes is the number of SiH₃ groups on the centre", "Si(SiH₃)–H, with H or OH on the centre, in which what changes is the number of OH groups on the centre", "Si(SiH₃)–H, with H or F on the centre, in which what changes is the number of F groups on the centre", "SiH₂(SiH₃)–H with each etchant"], "structures_ang": {"the separate cluster": ["Si 0.959 0.636 -0.232", "Si -0.959 -0.636 0.233", "H 0.786 1.385 -1.506", "H 1.211 1.614 0.860", "H 2.148 -0.247 -0.360", "H -1.225 -1.594 -0.873", "H -0.777 -1.407 1.492", "H -2.143 0.249 0.387"], "the reactants' complex": ["Si 0.310 2.383 0.950", "Si 2.246 1.408 0.104", "H 2.124 1.023 -1.327", "O 0.016 -0.042 0.051", "N -0.559 -0.059 -1.250", "O 1.137 -2.381 0.284", "O -2.064 -0.818 1.452", "O -2.250 -2.194 -1.234", "H 0.573 3.796 1.394", "H -0.771 2.524 -0.061", "H -0.180 1.705 2.178", "H 2.688 0.250 0.924", "H 3.408 2.360 0.138", "H -1.038 0.841 -1.382", "H 0.213 -0.043 -1.928", "H 0.701 -1.466 0.202", "H 0.408 -3.008 0.169", "H -2.432 -1.424 0.785", "H -1.239 -0.472 0.981", "H -1.609 -1.412 -1.313", "H -1.681 -2.969 -1.116"], "saddle 1": ["Si -2.288 1.564 -0.879", "Si -1.282 0.436 -2.682", "H 0.200 0.483 -2.589", "O 0.229 -0.779 0.300", "N 1.138 0.323 0.350", "O 3.541 -0.443 1.349", "O 1.770 -2.772 0.932", "O -1.302 -0.644 2.362", "H -1.285 2.344 -0.110", "H -2.959 0.610 0.042", "H -3.320 2.513 -1.381", "H -1.674 1.078 -3.967", "H -1.719 -0.983 -2.731", "H 1.205 0.706 -0.601", "H 0.689 1.071 0.893", "H 2.647 -0.106 0.993", "H 3.555 -0.183 2.282", "H 2.567 -2.270 1.179", "H 1.124 -2.023 0.670", "H -2.128 -0.239 2.062", "H -0.709 -0.686 1.525"], "intermediate 1": ["Si 1.751 2.048 -0.808", "Si 1.736 0.492 0.959", "H 3.118 1.030 1.456", "O 0.054 -0.300 0.380", "N -1.128 0.466 0.568", "O -3.196 -1.320 0.226", "O -0.033 -1.228 -2.141", "O -0.825 -2.743 1.172", "H 0.517 2.132 -1.646", "H 2.868 1.726 -1.747", "H 2.021 3.433 -0.317", "H 1.019 0.887 2.219", "H 2.249 -0.895 0.715", "H -1.087 0.858 1.518", "H 0.008 -0.871 -1.211", "H -3.272 -1.480 -0.726", "H -2.486 -0.613 0.313", "H -1.081 1.274 -0.065", "H -0.107 -0.443 -2.701", "H -0.380 -1.891 0.926", "H -1.748 -2.562 0.911"], "saddle 2": ["Si 0.654 0.513 -1.825", "Si -0.686 -1.152 -0.871", "H 1.307 -1.828 -0.671", "O -2.326 -0.690 -1.151", "N -2.660 0.538 -0.483", "O -0.867 2.132 1.109", "O 1.191 0.743 2.363", "O 2.340 -1.357 1.322", "H 1.405 -0.062 -2.976", "H 1.644 1.058 -0.862", "H -0.138 1.661 -2.356", "H -0.727 -2.440 -1.601", "H -0.617 -1.278 0.603", "H -3.011 1.161 -1.218", "H -3.472 0.315 0.102", "H -1.433 1.520 0.580", "H -0.169 1.571 1.519", "H 0.934 0.470 3.256", "H 1.649 -0.072 1.958", "H 3.252 -1.162 1.059", "H 1.730 -1.639 0.141"], "the products' complex": ["Si -1.410 2.021 0.171", "Si -1.291 -0.130 1.155", "H -0.243 0.125 -2.521", "O 0.347 -0.521 0.321", "N 1.502 0.154 0.786", "O 3.441 -1.253 -0.605", "O 0.921 -2.448 -1.422", "O -2.911 -0.005 1.913", "H -1.874 3.072 1.128", "H -0.143 2.542 -0.429", "H -2.413 2.025 -0.938", "H -0.566 -0.210 2.472", "H -1.778 -1.298 0.360", "H 1.496 0.097 1.814", "H 1.393 1.153 0.566", "H 2.839 -0.678 -0.051", "H 2.796 -1.823 -1.066", "H 0.664 -1.724 -0.780", "H 0.619 -2.128 -2.285", "H -0.433 0.379 -3.213", "H -2.958 0.651 2.624"]}, "run_times": ["search by a learned potential (OrbMol-v2) plus a model of solvation, 3 runs (11 to 21 atoms): 88 to 1,251 s each on 16 vCPUs (AMD EPYC).", "convergence of saddles, with the descents to their ends, by B3LYP-D4 in C-PCM water, in PySCF, 13 runs (21 atoms): 47 to 863 s each on 8 vCPUs (AMD EPYC, Intel Xeon).", "relaxation of the lowest candidates by B3LYP-D4 in C-PCM water, in PySCF, 3 runs (21 atoms): 266 to 363 s each on 8 vCPUs (Intel Xeon).", "vibrations by B3LYP-D4 in C-PCM water, in PySCF, 5 runs (21 atoms): 271 to 591 s each on 16 vCPUs (AMD EPYC, Intel Xeon).", "search by a learned potential (OrbMol-v2) plus a model of solvation, 3 runs (2 to 8 atoms): 13 to 72 s each on 4 vCPUs (AMD EPYC).", "relaxation of the lowest candidates by B3LYP-D4 in C-PCM water, in PySCF, 5 runs (2 to 13 atoms): 12 to 147 s each on 4 vCPUs (AMD EPYC).", "vibrations by B3LYP-D4 in C-PCM water, in PySCF, 5 runs (2 to 13 atoms): 4 to 181 s each on 4 vCPUs (AMD EPYC).", "def2-TZVPD single points in PySCF, in four functionals in SMD water, and in ωB97M-V also in C-PCM and a vacuum, 10 runs (2 to 21 atoms): 5 to 380 s each on 4 vCPUs (AMD EPYC)."]}